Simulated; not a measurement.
{"formula": "SbOBr", "space_group": "C2/m", "property": "effective masses", "method": {"name": "r²SCAN+rVV10 without spin–orbit coupling or phonons, as the bare bands' conductivity masses, averaged over each edge's carriers at 300 K", "program": "The DFT code and BoltzTraP2 26.3.1", "known_error": "In our tests against HSE06 with spin–orbit coupling, r²SCAN's mean masses were 8% off for the electrons of 12 semiconductors and 13% off for the holes of nine, which were mostly too light."}, "notes": ["The layers lie in the ab plane.", "A carrier's mass is the harmonic mean over directions.", "The distance to the next band is the least at one k-point, among the states within 0.1 eV of the edge.", "Spin–orbit coupling on its heavy atoms can change the masses markedly.", "Coordinates of k are in the reciprocal axes of the conventional cell.", "The remaining notes are on the crystal's structure and ground state.", "The gap in r²SCAN+rVV10 is typically 20 to 30% too narrow, by our tests."], "structure": {"cell": {"a": 10.613, "b": 3.694, "c": 7.43, "beta": 102.36}, "sites": [["Sb", "4i", 0.2117, 0, 0.309], ["O", "4i", 0.3321, 0, 0.5589], ["Br", "4i", 0.1043, 0, 0.7977]], "relaxed_in": "r²SCAN+rVV10", "starting_structure": "a calculated one from the Alexandria database"}, "values": {"electron_mass_mₑ": 0.46, "electron_masses_by_direction_mₑ": {"at 14° from a": 0.37, "along b": 0.38, "at 14° from the normal to the ab plane": 0.9}, "electron_mass_within_layers_mₑ": 0.38, "electron_density_of_states_mass_mₑ": 0.78, "effective_density_of_conduction_states_at_300_K_per_cm3": 1.7e+19, "conduction_bottom_at": "near k = (0, 0.42, 0.5)", "distance_to_the_next_conduction_band_eV": 1.57, "hole_mass_mₑ": 0.68, "hole_masses_by_direction_mₑ": {"at 7° from a": 0.27, "at 7° from the normal to the ab plane": 2.3, "along b": 3.7}, "hole_mass_within_layers_mₑ": 0.51, "hole_density_of_states_mass_mₑ": 1.7, "effective_density_of_valence_states_at_300_K_per_cm3": 5.6e+19, "valence_top_at": "near k = (1, 0.07, −0.5)", "distance_to_the_next_valence_band_eV": 0.31}, "ground_state": {"method": "r²SCAN+rVV10", "program": "dft", "energy_above_hull_meV_per_atom": 85, "magnetic_order": "none"}, "notes_on_the_results": {"notes": ["The remaining notes are on the crystal's structure and ground state.", "The crystal lies 85 meV per atom above another structure of this formula, one from the Materials Project in space group P2_1/c, whose strongest bonds, judged by their lengths, form a three-dimensional network."]}, "run_times": {"this_property": ["r²SCAN+rVV10 single point with band energies, 2 runs (6 atoms, 72 k-points): 12 s (bands at 111 k-points) and 16 s (bands at 2 k-points) on 4 vCPUs (Intel Xeon).", "r²SCAN+rVV10 single point with band energies, 4 runs (6 atoms, 72 k-points): from 7 s (bands at 252 k-points) to 8 s (bands at 320 k-points) on 16 vCPUs (Intel Xeon), summing to 30 s.", "BoltzTraP2, band interpolation and Boltzmann transport (6 atoms, 3 bands, 610 irreducible k-points): 8 s on 4 vCPUs (AMD EPYC).", "Together these used 10 vCPU-minutes."]}}